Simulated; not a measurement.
{"formula": "C15H11Br2CuN2O", "space_group": "P-1", "property": "electric field gradients and quadrupole couplings", "method": {"name": "r²SCAN+rVV10", "program": "dft", "known_error": "In our tests on 74 crystals, 83 quadrupole couplings of various elements lay typically 10% from the measured ones, and within 25% four times in five, though small ones can be far off."}, "notes": ["The gradients are for atoms at rest. Vzz is the tensor's principal value of largest size. A coupling is the size of eQVzz/h, for the isotope's tabulated quadrupole moment Q (Stone, IAEA, INDC(NDS)-0833, 2021). A site's number counts its element's sites in the structure's order.", "Our tests had no ²H, and no ¹⁴N in a molecule. Where water or a CH₃, NH₃ or NH₄ group turns, a measured coupling is an average, and can be far smaller.", "The remaining notes are on the crystal's structure and ground state.", "r²SCAN binds monovalent Cu in oxides too weakly against divalent Cu and the metal, by about 0.1 eV for each Cu atom in our test against measurement. So it makes Cu₂O unstable against CuO and Cu, though the real one is stable. r²SCAN binds monovalent Cu in halides too weakly against divalent Cu and the metal, by 0.3 to 0.5 eV for each Cu atom in our tests against measurement. So it makes the real CuCl, CuBr and CuI unstable, and halides with less Cu too stable.", "r²SCAN+rVV10 puts Cu's and Ag's filled d levels too high, so such a compound's gap is typically 0.6 to 1.1 eV too narrow, and can close."], "caution": "Some of these results are doubtful; see the notes after them.", "values": {"sites": {"N1": {"Vzz_1e21_V_per_m2": -7.66, "asymmetry": 0.11, "isotope": "14N", "quadrupole_coupling_size_MHz": 3.79, "highest_NQR_line_MHz": 2.94}, "N2": {"Vzz_1e21_V_per_m2": -6.29, "asymmetry": 0.11, "isotope": "14N", "quadrupole_coupling_size_MHz": 3.11, "highest_NQR_line_MHz": 2.42}, "H1": {"Vzz_1e21_V_per_m2": 2.67, "asymmetry": 0.06, "isotope": "2H", "quadrupole_coupling_size_MHz": 0.185, "highest_NQR_line_MHz": 0.141}, "H2": {"Vzz_1e21_V_per_m2": 2.76, "asymmetry": 0.07, "isotope": "2H", "quadrupole_coupling_size_MHz": 0.19, "highest_NQR_line_MHz": 0.146}, "H3": {"Vzz_1e21_V_per_m2": 2.73, "asymmetry": 0.07, "isotope": "2H", "quadrupole_coupling_size_MHz": 0.189, "highest_NQR_line_MHz": 0.145}, "H4": {"Vzz_1e21_V_per_m2": 2.83, "asymmetry": 0.05, "isotope": "2H", "quadrupole_coupling_size_MHz": 0.196, "highest_NQR_line_MHz": 0.149}, "H5": {"Vzz_1e21_V_per_m2": 2.85, "asymmetry": 0.06, "isotope": "2H", "quadrupole_coupling_size_MHz": 0.197, "highest_NQR_line_MHz": 0.151}, "H6": {"Vzz_1e21_V_per_m2": 2.88, "asymmetry": 0.05, "isotope": "2H", "quadrupole_coupling_size_MHz": 0.199, "highest_NQR_line_MHz": 0.152}, "H7": {"Vzz_1e21_V_per_m2": 2.8, "asymmetry": 0.09, "isotope": "2H", "quadrupole_coupling_size_MHz": 0.194, "highest_NQR_line_MHz": 0.15}, "H8": {"Vzz_1e21_V_per_m2": 2.86, "asymmetry": 0.06, "isotope": "2H", "quadrupole_coupling_size_MHz": 0.198, "highest_NQR_line_MHz": 0.151}, "H9": {"Vzz_1e21_V_per_m2": 2.79, "asymmetry": 0.06, "isotope": "2H", "quadrupole_coupling_size_MHz": 0.193, "highest_NQR_line_MHz": 0.148}, "H10": {"Vzz_1e21_V_per_m2": 2.89, "asymmetry": 0.07, "isotope": "2H", "quadrupole_coupling_size_MHz": 0.2, "highest_NQR_line_MHz": 0.153}, "H11": {"Vzz_1e21_V_per_m2": 2.85, "asymmetry": 0.07, "isotope": "2H", "quadrupole_coupling_size_MHz": 0.197, "highest_NQR_line_MHz": 0.151}, "Cu": {"Vzz_1e21_V_per_m2": -4.83, "asymmetry": 0.47, "Vzz_axis": "towards a neighbouring N", "isotope": "63Cu", "quadrupole_coupling_size_MHz": 25.7, "highest_NQR_line_MHz": 13.3}, "C1": {"Vzz_1e21_V_per_m2": 3.5, "asymmetry": 0.12}, "C2": {"Vzz_1e21_V_per_m2": 2.83, "asymmetry": 0.66}, "C3": {"Vzz_1e21_V_per_m2": 3.44, "asymmetry": 0.07}, "C4": {"Vzz_1e21_V_per_m2": 1.91, "asymmetry": 0.45}, "C5": {"Vzz_1e21_V_per_m2": -2.89, "asymmetry": 0.21}, "C6": {"Vzz_1e21_V_per_m2": 3.19, "asymmetry": 0.09}, "C7": {"Vzz_1e21_V_per_m2": -3.04, "asymmetry": 0.81}, "C8": {"Vzz_1e21_V_per_m2": 3.15, "asymmetry": 0.09}, "C9": {"Vzz_1e21_V_per_m2": 2.35, "asymmetry": 0.24}, "C10": {"Vzz_1e21_V_per_m2": 1.39, "asymmetry": 0.67}, "C11": {"Vzz_1e21_V_per_m2": 2.48, "asymmetry": 0.2}, "C12": {"Vzz_1e21_V_per_m2": 2.92, "asymmetry": 0.23}, "C13": {"Vzz_1e21_V_per_m2": -2.74, "asymmetry": 0.23}, "C14": {"Vzz_1e21_V_per_m2": 2.68, "asymmetry": 0.3}, "C15": {"Vzz_1e21_V_per_m2": 2.38, "asymmetry": 0.35}, "O": {"Vzz_1e21_V_per_m2": -12.9, "asymmetry": 0.28, "isotope": "17O", "quadrupole_coupling_size_MHz": 7.98, "highest_NQR_line_MHz": 2.36}, "Br1": {"Vzz_1e21_V_per_m2": 24.3, "asymmetry": 0.59, "isotope": "79Br", "quadrupole_coupling_size_MHz": 181, "highest_NQR_line_MHz": 95.7}, "Br2": {"Vzz_1e21_V_per_m2": 76.2, "asymmetry": 0.07, "isotope": "79Br", "quadrupole_coupling_size_MHz": 569, "highest_NQR_line_MHz": 285}}}, "structure": {"cell": {"a": 8.435, "b": 9.25, "c": 10.127, "alpha": 91.08, "beta": 96.65, "gamma": 114.52}, "sites": [["N", "2i", 0.1566, 0.4271, 0.0096], ["N", "2i", 0.2992, 0.6597, 0.7436], ["H", "2i", 0.012, 0.3123, 0.1609], ["H", "2i", 0.0784, 0.7726, 1.0063], ["H", "2i", 0.104, 0.2017, 0.0772], ["H", "2i", 0.1796, 0.8301, 0.3888], ["H", "2i", 0.28, 0.0877, 0.5206], ["H", "2i", 0.3265, 0.8091, 0.1976], ["H", "2i", 0.3289, 0.4366, 0.2651], ["H", "2i", 0.353, 0.1385, 0.028], ["H", "2i", 0.3699, 0.3563, 0.6564], ["H", "2i", 0.4281, 0.9505, 0.8675], ["H", "2i", 0.4699, 0.6728, 0.5416], ["Cu", "2i", 0.1035, 0.5422, 0.6097], ["C", "2i", 0.0416, 0.2841, 0.0642], ["C", "2i", 0.1312, 0.468, 0.8829], ["C", "2i", 0.2867, 0.9346, 0.3614], ["C", "2i", 0.2919, 0.6131, 0.8639], ["C", "2i", 0.321, 0.5336, 0.0738], ["C", "2i", 0.3432, 0.0798, 0.4351], ["C", "2i", 0.348, 0.2379, 0.8381], ["C", "2i", 0.369, 0.9234, 0.2525], ["C", "2i", 0.3972, 0.5277, 0.2006], ["C", "2i", 0.4082, 0.6527, 0.9889], ["C", "2i", 0.4232, 0.2316, 0.9661], ["C", "2i", 0.4345, 0.3554, 0.7551], ["C", "2i", 0.4406, 0.7968, 0.7115], ["C", "2i", 0.4815, 0.2136, 0.4007], ["C", "2i", 0.4955, 0.9429, 0.7846], ["O", "2i", 0.0025, 0.4009, 0.7981], ["Br", "2i", 0.0985, 0.3414, 0.4559], ["Br", "2i", 0.1226, 0.0768, 0.7718]], "relaxed_in": "r²SCAN+rVV10", "starting_structure": "a measured one from the Crystallography Open Database"}, "ground_state": {"method": "r²SCAN+rVV10", "program": "dft", "energy_above_hull_meV_per_atom": 272, "magnetic_order": "none"}, "notes_on_the_results": {"notes": ["By Löwdin's projections, Cu's d orbitals hold 9.73 electrons, and dxy + dx²−y² − (dxz + dyz)/2 − dz² is +0.10, with z along the axis of Vzz. These counts move charge from anions to cations, so they compare only between sites with like neighbours, and to about 0.03 electron. A positive imbalance makes Vzz more positive, but uneven p orbitals, which aren't counted, often outweigh it.", "Where the asymmetry is near 1, Vzz's sign and axis say little."]}, "run_times": {"this_property": ["r²SCAN+rVV10 single point with electric field gradients (64 atoms, 60 k-points): 30 s on 16 vCPUs (AMD EPYC).", "r²SCAN+rVV10 single point (64 atoms, 60 k-points): 49 s on 16 vCPUs (AMD EPYC).", "Together these used 21 vCPU-minutes."]}}